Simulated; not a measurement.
{"formula": "NaLiMn(CO3)(PO4)", "space_group": "P2_1", "property": "refractive index and optical absorption", "method": {"name": "r²SCAN+U by independent particles, moved to HSE06's gap, without excitons, local fields, phonons or spin–orbit coupling", "program": "dft", "known_error": "We have no test on magnets, and in our tests on 54 other crystals with direct gaps over 1.2 eV, it missed the refractive index measured below the gap by 3% on average."}, "notes": ["In a magnet one shift for all transitions is crude, and those within an ion's own shell, which colour many such crystals, are missing.", "The onsets share the error of HSE06's gap. In our tests on 44 magnetic insulators of 3d metals, HSE06 missed the measured gap, mostly an edge of absorption, by 0.7 eV on average, and was usually too wide.", "Coordinates of k are in the reciprocal axes of the conventional cell.", "The remaining notes are on the crystal's structure and ground state.", "In our tests on oxides, the gap in r²SCAN with a U missed measured ones by 0.5 eV on average, and was about as often too wide as too narrow.", "r²SCAN+U can choose the wrong magnetic order, or give one to a crystal that really has none."], "caution": "The crystal's structure or ground state is in some doubt; see the notes after the results.", "structure": {"cell": {"a": 5.213, "b": 6.27, "c": 8.771, "beta": 90.55}, "sites": [["Na", "2a", 0.2184, 0, 0.2635], ["Li", "2a", 0.2329, 0.4664, 0.3136], ["Mn", "2a", 0.2268, 0.7997, 0.8544], ["C", "2a", 0.2842, 0.7603, 0.5665], ["P", "2a", 0.302, 0.2978, 0.9359], ["O", "2a", 0.0752, 0.7894, 0.6486], ["O", "2a", 0.1845, 0.2986, 0.0946], ["O", "2a", 0.2148, 0.4915, 0.8413], ["O", "2a", 0.2215, 0.1037, 0.8403], ["O", "2a", 0.2662, 0.7253, 0.4266], ["O", "2a", 0.3993, 0.8028, 0.0481], ["O", "2a", 0.4934, 0.7684, 0.6438]], "relaxed_in": "r²SCAN+U (U = 1.7 eV on Mn)", "starting_structure": "a calculated one from the Materials Project"}, "values": {"refractive_index_at_long_wavelengths": 1.68, "electronic_permittivity": 2.82, "refractive_index_at_589_nm": 1.73, "refractive_index_at_589_nm_by_polarisation": {"at 19° from a": 1.61, "along b": 1.76, "at 19° from c": 1.83}, "birefringence_at_long_wavelengths": 0.172, "birefringence_at_589_nm": 0.216, "abbe_number": 11, "onset_of_direct_absorption_at_1_per_μm_eV": 2.9, "onset_above_band_gap_eV": 0.18, "onset_of_direct_absorption_at_10_per_μm_eV": 3.31, "direct_absorption_at_589_nm_per_μm": 0, "efficiency_of_an_ideal_solar_cell_0.5_μm_thick_by_direct_absorption_percent": 5.1}, "ground_state": {"method": "r²SCAN+U", "program": "dft", "energy_above_hull_meV_per_atom": 12, "magnetic_order": "ferromagnetic", "kind_of_order_is_decided_in_this_method": false}, "notes_on_the_results": {"notes": ["Every transition is moved up by 1.43 eV, which makes the least direct gap 2.88 eV, as in HSE06. The band gap in HSE06 is 2.72 eV, and without phonons nothing is absorbed between the two.", "The transition across r²SCAN+U's least direct gap, at the zone-boundary point k = (0, 0, 0.5), is forbidden or nearly so: its Kane energy 2|p|²/m is under 0.01 eV. The first transition at that point whose mean Kane energy is 1 eV or more lies 2.44 eV higher.", "Some polarisation reaches 1 per μm at 2.88 eV, and at 3.01 eV all of them do, a spread of 0.13 eV. The first polarisation lies along b and the last at 16° from a, 90° apart.", "Up to 10 eV, the mean ε₂, smoothed by 0.1 eV, has 5 peaks, of which the lowest in energy and the most prominent are 0.99 at 3.3 eV, 0.78 at 4.3 eV, 1.4 at 6.5 eV and 3.2 at 9.5 eV.", "Sunlight (AM1.5G) offers 3.8 mA/cm² above the band gap of 2.72 eV, of which a film 500 nm thick on a mirror, with no reflection at its front, absorbs 2.3 by direct transitions. With only the radiative loss of a perfect absorber with that gap, a film's efficiency would be 5.1%.", "The remaining notes are on the crystal's structure and ground state.", "The magnetic order is undecided, since the lowest states are too close to rank with confidence."]}, "run_times": {"this_property": ["HSE06 single point with band energies (24 atoms, 24 k-points, bands at 6 k-points, spin-polarised): 81 s on 16 vCPUs (Intel Xeon).", "r²SCAN+U single point with independent-particle optics (24 atoms, 144 k-points, 72-point k-mesh for the optics, 158 bands, k·p interpolation between the k-points, spin-polarised): 2.4 min on 16 vCPUs (Intel Xeon).", "r²SCAN+U single point with independent-particle optics (24 atoms, 144 k-points, 1 k-point for the optics, 41 empty bands, spin-polarised): 79 s on 16 vCPUs (Intel Xeon).", "Together these used 81 vCPU-minutes."]}}